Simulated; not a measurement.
{"formula": "MnRhAl2", "space_group": "P4/mmm", "property": "electric field gradients and quadrupole couplings", "method": {"name": "r²SCAN", "program": "dft", "known_error": "In our tests on 74 crystals, none a known magnet or with a U, 83 quadrupole couplings lay typically 10% from the measured ones, but small ones can be far off, and in four salts with nearly degenerate d orbitals Fe's Mössbauer splittings were mostly 1.6 to 3 times too large."}, "notes": ["The gradients are for atoms at rest. Vzz is the tensor's principal value of largest size. A coupling is the size of eQVzz/h, for the isotope's tabulated quadrupole moment Q (Stone, IAEA, INDC(NDS)-0833, 2021).", "The gradients are those of the magnetic state, whose order, uneven filling of the orbitals or slight distortion can give a site a gradient or an asymmetry that the structure's symmetry forbids. Where it makes a site's atoms differ, the largest is given. An NQR line leaves out the hyperfine field of that order, which would split it.", "The remaining notes are on the crystal's structure and ground state.", "r²SCAN can give a metal moments that are too large, or that the real one lacks, and can choose the wrong order."], "caution": "Some of these results are doubtful; see the notes after them.", "values": {"sites": {"Mn": {"Vzz_1e21_V_per_m2": 2.77, "asymmetry": 0.0, "isotope": "55Mn", "quadrupole_coupling_size_MHz": 22.1, "highest_NQR_line_MHz": 6.63}, "Rh": {"Vzz_1e21_V_per_m2": 5.28, "asymmetry": 0.0}, "Al": {"Vzz_1e21_V_per_m2": -0.35, "asymmetry": 0.0, "Vzz_axis": "along c", "isotope": "27Al", "quadrupole_coupling_size_MHz": 1.25, "highest_NQR_line_MHz": 0.374}}}, "structure": {"cell": {"a": 2.895, "c": 6.402}, "sites": [["Mn", "1a", 0, 0, 0], ["Rh", "1b", 0, 0, 0.5], ["Al", "2h", 0.5, 0.5, 0.2592]], "relaxed_in": "r²SCAN", "starting_structure": "a calculated one, made by putting other elements into a structure from the Materials Project or the Crystallography Open Database and relaxing it with the learned potential PET-OMat"}, "ground_state": {"method": "r²SCAN", "program": "dft", "energy_above_hull_meV_per_atom": 35, "magnetic_order": "ferromagnetic"}, "notes_on_the_results": {"notes": ["By Löwdin's projections, Al's p orbital along the axis of Vzz holds 0.81 electrons, and the two across it 0.77 each on average. These counts move charge from anions to cations, so they compare only between sites with like neighbours, and to about 0.03 electron. In our tests an imbalance of under 0.2 electron followed the gradient poorly.", "At Mn and Rh, a coarser mesh of k-points may change the gradient by up to a quarter, or by 0.04 × 10²¹ V/m² where it is small."]}, "run_times": {"this_property": ["r²SCAN single point with electric field gradients, 2 runs (4 atoms, spin-polarised): 25 s (7,056 k-points) and 51 s (18,772 k-points) on 16 vCPUs (AMD EPYC).", "r²SCAN single point (4 atoms, 4,096 k-points, spin-polarised): 51 s on 4 vCPUs (AMD EPYC).", "Together these used 24 vCPU-minutes."]}}